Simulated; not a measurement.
{"formula": "MoSe2", "space_group": "P-6m2", "property": "one free layer's structure and bands, and the energy to peel it off the crystal", "method": {"name": "r²SCAN+rVV10, with HSE06 for the gap that is marked so", "program": "dft", "known_error": "In our tests its exfoliation energies lay within the wide scatter of measurements for three crystals and 35% under the one measurement for a fourth, the gaps of 11 monolayers were on average a fifth narrower than tunnelling spectra give on a substrate (which itself narrows them), and the ionisation energies of three dichalcogenides were within 0.15 eV of the usual values on a substrate, so that with the narrow gaps their affinities came out 0.4 to 0.6 eV too large, while wide-gap BN's ionisation energy was 1.5 eV too small. Those tests were all without HSE06."}, "notes": ["The layer's values leave out spin–orbit coupling.", "The shortest contact between the crystal's layers is Se–Se.", "The layer was relaxed with about 14 Å of vacuum between its images, keeping its symmetry, and wasn't tested for distortions or unstable vibrations. Its cell is converged to about 0.3% by its stress, with any steps made between relaxations in fixed cells.", "The space group and the ground state are the bulk crystal's, as are the sizes of the errors in the later notes, though their warnings about the method hold for the layer too."], "caution": "Some of these results are doubtful; see the notes after them.", "values": {"exfoliation_energy_meV_per_Å2": 20.2, "exfoliation_energy_meV_per_atom": 64, "exfoliation_energy_from_a_better_stacking_meV_per_Å2": 23.0, "layer_band_gap_eV": 1.57, "layer_gap_is_direct": true, "layer_valence_top_at": "K", "layer_conduction_bottom_at": "K", "layer_band_gap_hse06_eV": 1.91, "layer_ionisation_energy_eV": 5.59, "layer_electron_affinity_eV": 4.02, "layer_magnetic_order": "none", "layer_thickness_between_outermost_nuclei_Å": 3.31, "layer_strain_when_freed_percent": 0.0, "layer_spacing_in_the_crystal_Å": 6.75, "shortest_contact_between_layers_Å": 3.75}, "structure": {"free_layer": {"layer_group_in_its_standard_setting": "p-6m2", "cell": {"a": 3.304, "b": 3.304, "gamma": 120.0}, "columns": ["element", "x", "y", "height_Å"], "atoms": [["Mo", 0.0, 0.0, 0.0], ["Se", 0.6667, 0.3333, -1.656], ["Se", 0.6667, 0.3333, 1.656]], "relaxed_in": "r²SCAN+rVV10"}, "bulk_crystal": {"cell": {"a": 3.304, "c": 20.25}, "sites": [["Mo", "1a", 0, 0, 0], ["Mo", "2h", "1/3", "2/3", 0.3233], ["Se", "2g", 0, 0, 0.2414], ["Se", "2g", 0, 0, 0.4051], ["Se", "2h", "1/3", "2/3", 0.0819]], "relaxed_in": "r²SCAN+rVV10", "starting_structure": "a calculated one from the Alexandria database"}}, "ground_state": {"method": "r²SCAN+rVV10", "program": "dft", "energy_above_hull_meV_per_atom": 8, "magnetic_order": "none"}, "notes_on_the_results": {"notes": ["By an estimate from runs of rigid layers, the crystal would gain 2.8 meV/Å² by sliding its layers to another stacking.", "Where the edges lie is less sure than the gap, since other valleys may come close.", "In HSE06, by the DFT code, at the same positions and without spin–orbit coupling, the layer's gap is 1.91 eV, direct or nearly so. The crystal's gap in HSE06 is 1.49 eV.", "The remaining notes are on the crystal's structure and ground state.", "The crystal lies 8 meV per atom above another structure of this formula, one from the Materials Project in space group R3m.", "At its size, the gap in r²SCAN+rVV10 is typically 20 to 40% too narrow, by our tests, and can be under half the real one."]}, "run_times": {"this_property": ["r²SCAN+rVV10 single point, 24 runs: from 5 s (3 atoms, 49 k-points, cell with vacuum) to 26 s (9 atoms, 98 k-points) on 4 vCPUs (AMD EPYC), summing to 6.4 min.", "r²SCAN+rVV10 relaxation in a fixed cell, 4 runs (3 atoms, 49 k-points, cell with vacuum): from 7 s (3 steps) to 8 s (4 steps) on 4 vCPUs (AMD EPYC), summing to 30 s.", "r²SCAN+rVV10 single point with band energies, 2 runs (3 atoms, 49 k-points, cell with vacuum): 8 s (bands at 18 k-points) and 11 s (bands at 63 k-points) on 4 vCPUs (AMD EPYC).", "HSE06 single point with band energies, 2 runs: 11 s (3 atoms, 98 k-points, bands at 5 k-points, cell with vacuum) and 25 s (9 atoms, 128 k-points, bands at 3 k-points) on 16 vCPUs (AMD EPYC).", "Together these used 38 vCPU-minutes."]}}